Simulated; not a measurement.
{"formula": "BaAuSn3", "space_group": "I4mm", "property": "plasma frequency and Fermi velocity", "method": {"name": "r²SCAN", "program": "The DFT code and BoltzTraP2 26.3.1", "known_error": "In our tests on 28 metals, its plasma frequencies missed the measured ones by 13% in the median and were mostly too high, most of all in the magnets Fe and FeSn, at 1.7 and 2.6 times the measured."}, "notes": ["BoltzTraP2 interpolated the bands from 153 irreducible k-points. The sums over the Fermi surface are at 300 K, without spin–orbit coupling. The plasma frequency is Drude's, unscreened. All electrons are taken to have one mean free path λ, which isn't calculated. Correlations that make electrons heavier are left out."], "structure": {"cell": {"a": 5.059, "c": 11.176}, "sites": [["Ba", "2a", 0, 0, 0], ["Au", "2a", 0, 0, 0.355], ["Sn", "2a", 0, 0, 0.5995], ["Sn", "4b", 0, 0.5, 0.2482]], "relaxed_in": "r²SCAN", "starting_structure": "a measured one from the Crystallography Open Database"}, "values": {"plasma_frequency_eV": 4.51, "rms_fermi_velocity_1e5_m_per_s": 9.84, "resistivity_times_mean_free_path_1e-16_ohm_m2": 25.9, "lowest_plasma_frequency_eV": 2.23, "highest_plasma_frequency_eV": 5.3, "resistivity_times_mean_free_path_along_best_axis_1e-16_ohm_m2": 19.5, "resistivity_times_mean_free_path_along_worst_axis_1e-16_ohm_m2": 75.4}, "ground_state": {"method": "r²SCAN", "program": "dft", "energy_above_hull_meV_per_atom": 0, "magnetic_order": "none"}, "notes_on_the_results": {"notes": ["The plasma frequency is 5.30 eV in the ab plane and 2.23 along c, with a root mean square of 4.51.", "The resistivity times λ is 19.5 × 10⁻¹⁶ Ω m² in the ab plane and 75.4 along c, with a harmonic mean of 25.9."]}, "run_times": {"this_property": ["r²SCAN single point with band energies, 2 runs (5 atoms, 400 k-points): 19 s (bands at 153 k-points) and 20 s (bands at 66 k-points) on 4 vCPUs.", "r²SCAN single point with band energies (5 atoms, 400 k-points, bands at 320 k-points): 9 s on 16 vCPUs (AMD EPYC).", "BoltzTraP2, band interpolation and Boltzmann transport, 2 runs (5 atoms, 5 bands): 10 s (66 irreducible k-points) and 12 s (153 irreducible k-points) on 4 vCPUs (AMD EPYC).", "Together these used 6.5 vCPU-minutes."]}}